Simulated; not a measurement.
{"formula": "Cs2CdMnCl6", "space_group": "Fm-3m", "property": "Bader charges", "method": {"name": "r²SCAN+U+rVV10 (U = 1.7 eV on Mn), with Bader's analysis of the density", "program": "our DFT code", "known_error": "In our tests on over 100 crystals, our DFT code's and VASP's mean charges of an element differed by 0.01 e in the median, and by about 0.3 e at most, in perchlorates, where our DFT code's match a calculation with all the electrons."}, "notes": ["A Bader charge is not an oxidation state: in a salt it's usually smaller, and in an alloy it also counts how the atoms share the space.", "Our own script averages the atoms' charges, and gives any maximum of the density on a bond between two like atoms of a non-metal or metalloid to those atoms.", "The remaining notes are on the crystal's structure and ground state.", "In our tests on five chlorides and bromides, the gap in r²SCAN with a U was up to 1.5 eV too narrow.", "r²SCAN+U+rVV10 can choose the wrong magnetic order, or give one to a crystal that really has none."], "structure": {"cell": {"a": 10.301}, "sites": [["Cs", "8c", 0.25, 0.25, 0.25], ["Cd", "4a", 0, 0, 0], ["Mn", "4b", 0.5, 0.5, 0.5], ["Cl", "24e", 0.2542, 0, 0]], "relaxed_in": "r²SCAN+U+rVV10 (U = 1.7 eV on Mn)", "starting_structure": "a calculated one from the Alexandria database"}, "values": {"mean_charges_e": {"Cs": 0.87, "Cd": 1.24, "Mn": 1.47, "Cl": -0.74}, "mean_basin_volumes_Å3": {"Cs": 35.4, "Cd": 15.5, "Mn": 11.2, "Cl": 29.3}}, "ground_state": {"method": "r²SCAN+U+rVV10", "program": "our DFT code", "energy_above_hull_meV_per_atom": 2, "magnetic_order": "antiferromagnetic"}, "run_times": {"this_property": ["Our DFT code, r²SCAN+U+rVV10 single point with Bader charges (20 atoms, 108 k-points, spin-polarised): 56 s on 16 vCPUs (Intel Xeon)."]}}